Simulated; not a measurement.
{"formula": "Y2CoIr3Ga4", "space_group": "P-4m2", "property": "relaxed structure and formation energy", "method": {"name": "r²SCAN", "program": "our DFT code", "known_error": "On magnetic metals in our tests, it missed measured formation enthalpies by 0.08 eV per atom and volumes by 2% on average. Its competing phases and elements may have used any of our builds. Put on one zero, their energies agreed within 0.13 meV per atom in nine of ten, but about one magnetic run in fifty ended in another state."}, "notes": ["A learned potential took the relaxation's first steps, and DFT finished it. No distortion of lower symmetry was looked for, except any that an order of spins or orbitals brings, so the crystal may be unstable against one.", "The values with spin–orbit coupling rest on a further run, with no atom moved and the spins started along c. All the others leave it out. In our tests on six compounds, our DFT code and VASP differed by 0.01 eV per atom on average in the coupling's effect on the formation energy.", "The hull is built from a list of measured and predicted phases of these elements, in the same method. Most of those were relaxed by a learned potential and then loosely by DFT, which in a few left the potential's cell as it was.", "In our tests the cohesive energies of 22 transition metals missed by 0.4 eV per atom on average, and a compound carries its elements' errors in proportion.", "The states at the Fermi level are averaged over about 0.1 eV.", "A label such as Ir1 counts that element's sites, in the structure's order.", "The formation energy is relative to hcp Y (ferromagnetic in r²SCAN, unlike the real metal; the moments lower that metal by about 40 meV per Y atom), ferromagnetic fcc Co (lower in r²SCAN than its usual form), fcc Ir and α-Ga.", "Our list of phases has no other structure of this formula, so none was compared.", "r²SCAN puts the magnetic metals Cr, Fe and Co too low in energy beside many of their compounds, so one that has been made can seem unstable, most of all where that element is among its competing phases. In our tests, the formation energies of CoSb, Co₂P, Zr₂Co, HfCo₂, FeGe, FeSi and Cr₃Si lay about 0.1 to 0.2 eV per atom above measured ones, but those of Pt's alloys with Cr or Fe (CrPt₃, FePt, FePt₃ and Fe₃Pt) lay about as far below."], "caution": "Some of these results are doubtful; see the notes after them.", "structure": {"cell": {"a": 4.146, "c": 10.191}, "sites": [["Y", "2g", 0, 0.5, 0.2352], ["Co", "1a", 0, 0, 0], ["Ir", "1b", 0.5, 0.5, 0], ["Ir", "2g", 0, 0.5, 0.6369], ["Ga", "1c", 0.5, 0.5, 0.5], ["Ga", "1d", 0, 0, 0.5], ["Ga", "2g", 0, 0.5, 0.8776]], "relaxed_in": "r²SCAN", "before_relaxation": {"source": "a calculated one from the Alexandria database", "space_group": "P-4m2", "cell": {"a": 4.147, "c": 10.415}, "sites": [["Y", "2g", 0, 0.5, 0.2353], ["Co", "1a", 0, 0, 0], ["Ir", "1b", 0.5, 0.5, 0], ["Ir", "2g", 0, 0.5, 0.6396], ["Ga", "1c", 0.5, 0.5, 0.5], ["Ga", "1d", 0, 0, 0.5], ["Ga", "2g", 0, 0.5, 0.877]]}}, "values": {"formation_energy_eV_per_atom": -0.687, "energy_above_hull_meV_per_atom": 81, "cohesive_energy_eV_per_atom": 5.26, "band_gap_eV": 0.0, "states_at_fermi_level_per_eV_per_atom": 0.44, "unenhanced_sommerfeld_coefficient_mJ_per_K2_per_mol_of_atoms": 1.04, "density_g_per_cm3": 10.35, "volume_Å3_per_atom": 17.52, "magnetic_order": "antiferromagnetic", "kind_of_order_is_decided_in_this_method": true, "net_moment_μB_per_formula_unit": 0.0, "formation_energy_with_spin_orbit_eV_per_atom": -0.674, "band_gap_with_spin_orbit_eV": 0.0, "states_at_fermi_level_with_spin_orbit_per_eV_per_atom": 0.45, "dimensions_of_bonding": 3, "is_polar": false, "nearest_neighbours_Å": {"Co–Ga": 2.42, "Ir–Ga": 2.42, "Y–Ga": 3.15}, "neighbours": {"Y": "8 Ga (4 at 3.15 and 4 at 3.40 Å), 2 Co at 3.17 Å and 6 Ir (2 at 3.17 and 4 at 3.21 Å)", "Co": "4 Ga at 2.42 Å, 4 Ir at 2.93 Å and 4 Y at 3.17 Å [distorted cuboctahedron]", "Ir1": "4 Ga at 2.42 Å, 4 Co at 2.93 Å and 4 Y at 3.17 Å [distorted cuboctahedron]", "Ir2": "5 Ga (1 at 2.45 and 4 at 2.50 Å) and 4 Y at 3.21 Å", "Ga1 and Ga2": "4 Ir at 2.50 Å, 4 Ga at 2.93 Å and 4 Y at 3.40 Å [distorted cuboctahedron]", "Ga3": "2 Co at 2.42 Å, 3 Ir (2 at 2.42 and 1 at 2.45 Å) and 4 Y at 3.15 Å"}, "lowest_mixture_of_other_formulas": [{"formula": "Y2Ir3Ga5", "space_group": "Ibam", "share_of_atoms": 0.75, "formation_energy_eV_per_atom": -0.843, "structure_is_from": "Alexandria"}, {"formula": "Co", "share_of_atoms": 0.1}, {"formula": "YIr2", "space_group": "Fd-3m", "share_of_atoms": 0.075, "formation_energy_eV_per_atom": -0.872, "structure_is_from": "the Materials Project"}, {"formula": "YIrGa", "space_group": "Pnma", "share_of_atoms": 0.075, "formation_energy_eV_per_atom": -0.944, "structure_is_from": "the Materials Project"}], "energy_above_that_mixture_meV_per_atom": 81}, "notes_on_the_results": {"notes": ["Only some starts reach its moments, and DFT often gives such a metal moments that the real one lacks, so this one's may not be real."]}, "run_times": {"relaxation_and_ground_state": ["The learned potential PET-OMat, first guess at the structure, which DFT may not use (10 atoms): 7 s on 4 vCPUs (AMD EPYC).", "Our DFT code, r²SCAN single point, 12 runs: from 6 s (10 atoms, 200 k-points, light settings) to 83 s (20 atoms, 98 k-points, spin-polarised, light settings) on 4 vCPUs, summing to 6.2 min.", "Our DFT code, r²SCAN single point, 7 runs (spin-polarised): from 18 s (20 atoms, 128 k-points, light settings) to 3.1 min (40 atoms, 144 k-points) on 16 vCPUs, summing to 9.3 min.", "Our DFT code, r²SCAN relaxation, 6 runs: from 8 s (10 atoms, 256 k-points, 6 steps) to 8.0 min (40 atoms, 144 k-points, spin-polarised, 5 steps) on 16 vCPUs, summing to 19 min.", "Our DFT code, r²SCAN single point with band energies (40 atoms, 144 k-points, bands at 77 k-points, spin-polarised): 11 min on 16 vCPUs (Intel Xeon).", "Our DFT code, r²SCAN single point with density of states (40 atoms, 35 k-points, 280-point k-mesh for the density of states, spin-polarised): 4.8 min on 16 vCPUs (Intel Xeon).", "Our DFT code, r²SCAN+SOC single point with density of states (40 atoms, 35 k-points, 280-point k-mesh for the density of states): 8.0 min on 16 vCPUs (Intel Xeon).", "Together these used 14 vCPU-hours."]}}